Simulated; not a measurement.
{"formula": "Pb2Cu7(AsO4)6", "space_group": "P-1", "property": "Bader charges", "method": {"name": "r²SCAN+U (U = 3 eV on Cu), with Bader's analysis of the density", "program": "our DFT code", "known_error": "In our tests on over 100 crystals, our DFT code's and VASP's mean charges of an element differed by 0.01 e in the median, and by about 0.3 e at most, in perchlorates, where our DFT code's match a calculation with all the electrons."}, "notes": ["Sites are numbered by element in the order of the structure's list, and are given only where an element's atoms differ by 0.05 e or more.", "A Bader charge is not an oxidation state: in a salt it's usually smaller, and in an alloy it also counts how the atoms share the space.", "Our own script averages the atoms' charges, and gives any maximum of the density on a bond between two like atoms of a non-metal or metalloid to those atoms.", "The values leave out spin–orbit coupling.", "The remaining notes are on the crystal's structure and ground state.", "In our tests on ten oxides and oxychlorides of divalent Cu, the gap in r²SCAN with a U missed measured ones by 0.4 eV on average, and was from 1.0 too narrow to 0.4 too wide.", "r²SCAN+U can choose the wrong magnetic order, or give one to a crystal that really has none.", "Where Cu is beyond divalent, the gap and the moments can be false: r²SCAN with a U gave both to LaCuO₃, whose films are paramagnetic metals (Wang et al., arXiv:2504.07369, 2025)."], "values": {"mean_charges_e": {"Pb": 1.56, "Cu": 1.29, "As": 2.82, "O": -1.21}, "charges_of_unlike_sites_e": {"Cu1": 1.33, "Cu2": 1.27, "Cu3": 1.29, "Cu4": 1.28, "Cu5": 1.29, "O1": -1.21, "O2": -1.18, "O3": -1.2, "O4": -1.21, "O5": -1.22, "O6": -1.22, "O7": -1.22, "O8": -1.24, "O9": -1.21, "O10": -1.19, "O11": -1.2, "O12": -1.21}, "mean_basin_volumes_Å3": {"Pb": 21.0, "Cu": 10.1, "As": 7.4, "O": 13.7}}, "structure": {"cell": {"a": 5.163, "b": 8.375, "c": 11.283, "alpha": 90.31, "beta": 90.32, "gamma": 92.96}, "sites": [["Pb", "2i", 0.4979, 0.5379, 0.3304], ["Cu", "1a", 0, 0, 0], ["Cu", "1e", 0.5, 0.5, 0], ["Cu", "1f", 0.5, 0, 0.5], ["Cu", "2i", 0.0143, 0.7216, 0.8353], ["Cu", "2i", 0.036, 0.0825, 0.6779], ["As", "2i", 0.0251, 0.6603, 0.1155], ["As", "2i", 0.0318, 0.73, 0.5524], ["As", "2i", 0.4863, 0.0827, 0.2192], ["O", "2i", 0.1131, 0.3385, 0.3212], ["O", "2i", 0.1201, 0.7808, 0.9998], ["O", "2i", 0.1257, 0.7452, 0.2432], ["O", "2i", 0.1814, 0.9155, 0.5798], ["O", "2i", 0.191, 0.2454, 0.5544], ["O", "2i", 0.1958, 0.4918, 0.1025], ["O", "2i", 0.2371, 0.0978, 0.1218], ["O", "2i", 0.265, 0.6076, 0.5135], ["O", "2i", 0.2832, 0.0424, 0.818], ["O", "2i", 0.2933, 0.3933, 0.8782], ["O", "2i", 0.3322, 0.0214, 0.3474], ["O", "2i", 0.3747, 0.7284, 0.7748]], "relaxed_in": "r²SCAN+U (U = 3 eV on Cu)", "starting_structure": "a calculated one from the Materials Project"}, "ground_state": {"method": "r²SCAN+U", "program": "our DFT code", "energy_above_hull_meV_per_atom": 0, "magnetic_order": "ferrimagnetic"}, "run_times": {"this_property": ["Our DFT code, r²SCAN+U single point with Bader charges (39 atoms, 96 k-points, spin-polarised): 3.2 min on 16 vCPUs (AMD EPYC)."]}}